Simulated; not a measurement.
{"formula": "Cs2CuPdO4", "space_group": "Amm2", "property": "effective masses", "method": {"name": "r²SCAN without spin–orbit coupling or phonons, as the bare bands' conductivity masses, averaged over each edge's carriers at 300 K", "program": "The DFT code and BoltzTraP2 26.3.1"}, "notes": ["A carrier's mass is the harmonic mean over directions.", "The distance to the next band is the least at one k-point, among the states within 0.1 eV of the edge.", "The moments are held in their order, which a real crystal may have lost at 300 K. Another order, even of nearly the same energy, can halve or double a heavy mass.", "Values are capped at 50 mₑ. A heavier mass is only rough, and the interpolation's noise can make it far too light.", "The magnetic cell is 4 times as large as the crystal's primitive cell. That folds the bands, so the next band can be the same one, brought from another wavevector.", "The remaining notes are on the crystal's structure and ground state.", "r²SCAN binds monovalent Cu in oxides too weakly against divalent Cu and the metal, by about 0.1 eV for each Cu atom in our test against measurement. So it makes Cu₂O unstable against CuO and Cu, though the real one is stable.", "r²SCAN can choose the wrong magnetic order, or give one to a crystal that really has none."], "caution": "Some of these results are doubtful; see the notes after them.", "structure": {"cell": {"a": 5.703, "b": 5.275, "c": 12.281}, "sites": [["Cs", "2a", 0, 0, 0], ["Cs", "2b", 0.5, 0, 0.3742], ["Cu", "2a", 0, 0, 0.6857], ["Pd", "2b", 0.5, 0, 0.6818], ["O", "4c", 0.2286, 0, 0.5823], ["O", "4c", 0.2356, 0, 0.7855]], "relaxed_in": "r²SCAN", "starting_structure": "a calculated one from the Open Quantum Materials Database"}, "values": {"electron_mass_mₑ": 24, "electron_masses_by_direction_mₑ": {"along b": 11, "along c": "over 50", "along a": "over 50"}, "electron_density_of_states_mass_mₑ": 10, "effective_density_of_conduction_states_at_300_K_per_cm3": 8.1e+20, "distance_to_the_next_conduction_band_of_its_spin_eV": 0.01, "hole_mass_mₑ": 20, "hole_masses_by_direction_mₑ": {"along a": 16, "along b": 20, "along c": 25}, "hole_density_of_states_mass_mₑ": 8.2, "effective_density_of_valence_states_at_300_K_per_cm3": 5.9e+20, "distance_to_the_next_valence_band_of_its_spin_eV": 0.0}, "ground_state": {"method": "r²SCAN", "program": "dft", "energy_above_hull_meV_per_atom": 51, "magnetic_order": "antiferromagnetic"}, "notes_on_the_results": {"notes": ["Electrons: 10.6 mₑ along b, 51 along c and 90 along a, with a harmonic mean of 23.9. Their density-of-states mass, with all bands and valleys, is 10.2 mₑ. At the edge's own wavevector, the next band of its spin lies 0.18 eV higher. Among the states within 0.1 eV of the edge, that vertical distance falls to about 0.01 eV.", "The gap of these bands, 0.29 eV, is well under HSE06's, 1.57, but HSE06 can overstate the gaps of such compounds, so either may be the nearer.", "The real crystal may be a metal, without these band edges.", "The remaining notes are on the crystal's structure and ground state.", "In its magnetic order, a distortion shifts atoms by up to 0.08 Å, which is averaged out in the structure that is given.", "Without a U, the gap in r²SCAN of a compound with moments on an open d shell can be several times too narrow."], "on_the_method": {"known_error": "We have no test on magnets or on bands as narrow as its electrons' and holes', whose masses depend strongly on the functional, and whose real carriers often hop as small polarons."}}, "run_times": {"this_property": ["r²SCAN single point with band energies, 7 runs (32 atoms, 160 k-points, spin-polarised): from 1.7 min (bands at 1 k-point) to 13 min (bands at 320 k-points) on 16 vCPUs, summing to 27 min.", "BoltzTraP2, band interpolation and Boltzmann transport (32 atoms, 14 bands, 196 irreducible k-points): 19 s on 4 vCPUs (AMD EPYC).", "Together these used 7.3 vCPU-hours."]}}